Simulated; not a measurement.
{"film": "amorphous In–Ga–Zn oxide (In:Ga:Zn = 1:3:2)", "defect": "an oxygen vacancy", "method": "Plane-wave PAW DFT in VASP 6.6.1, with the potentials In_d, Ga_d_GW, Zn, O and H, at 450 eV, in a periodic amorphous cell of about 72 metal atoms, made self-consistent at the one k-point (¼, ¼, ¼). Each run begins with a rough one in PBEsol, which in a charged cell gives a BRMIX warning, as it starts from neutral atoms. Every run is a single point at a structure that r²SCAN relaxed in our DFT code, in a cell that a learned potential had quenched. A defect's structure is a minimum from a search about one site. It needn't be the lowest there, nor its charge the stable one. The cell has one defect for about 100 O, and a uniform background cancels any charge. Its O are matched to the perfect film's by the least movement, which also names any vacant site, and a distance from the defect is from the nearest of that site and its H. The O K edge is the absorption of X-rays by one O's 1s electron, in the dipole approximation, as the mean of three polarisations. The cell is made self-consistent, without spin, with a whole 1s electron or half of one taken from that O and from the cell, in the meta-GGA r²SCAN or LAK. With that density held, the empty levels are found at four special k-points. A line's energy is its level, plus the cost in total energy of the whole hole in the same functional, plus one constant for each method, which puts crystalline ZnO's highest peak at 537.6 eV, the median of seven published spectra, which span 1.1 eV. Lines are Gaussians, 1 eV wide at half height, and there are no vibrations or excitations of a second electron. Everything is for 528 to 548 eV. The edge is where the cross-section first reaches 0.25 Mb, the mean energy is weighted by it, and a peak is a maximum that stands out by 3% of the highest. An initial-state shift is the depth of r²SCAN's 1s level with no hole, less the mean in the perfect cell. For that, the levels of the half of the atoms that lie furthest from the defect are aligned with the perfect cell's. The O is the hydroxyl's, or at a vacancy the one within 4 Å whose level the vacancy changes most, up or down. It's compared with the O at the same site of the perfect film. A film's spectrum would be the mean over all its O. In, Ga and Zn count as bonded to O within 2.65, 2.35 and 2.5 Å, and to H within 2.45, 2.2 and 2.25, and H to O within 1.3.", "film's_making": "The film is modelled by 8 cubic, periodic and stoichiometric cells of 168 atoms, with no surface and no hydrogen of their own. A learned potential cooled each from a melt, at 10 K/ps from 1,900 to 700 K, at no pressure. r²SCAN relaxed the cells to zero pressure, though a cube keeps a shear stress of about 1 GPa, and aged them: it put a vacancy (neutral, and +2) or a proton at each O, or a hydride beside each metal atom, relaxed, undid that and relaxed again, and kept any form that was over 0.04 eV lower with no O–O or metal–metal bond. A wider search can still find lower ones. A sputtered or ALD film isn't made so, and its structure may differ.", "known_errors": "At three sites in r²SCAN with a whole hole, a 3×3×3 mesh in place of the four k-points changed the cross-section by 1% on average, and moved the edge and peaks by at most 0.1 eV, though a faint peak can come or go. No larger cell was tried, and no second code has repeated a spectrum.", "lab_check": "Six measured peaks of crystalline β-Ga₂O₃, In₂O₃ and Mg(OH)₂ were compared with our nearest ones. On the scale that we had fixed beforehand, from the highest peaks of ZnO and MgO, r²SCAN's with a whole hole were 1.0 eV off on average, or 30% of the peaks' spacing, which misses our bar of 15%. That matched different peaks of MgO, so after seeing the spectra we set the scale here on ZnO alone. On it the miss is 0.5 eV (15%) with a whole hole in either functional, which is no fresh test. Half a hole does as well on the oxides, but gives no separate first peak in the hydroxide. The heights weren't checked, and we found no measured spectrum of a film like these or of a defect.", "series": "O K edges: oxygen vacancies in amorphous In–Ga–Zn oxide (In:Ga:Zn = 1:3:2)", "cell": {"name": "cell 4, site 145", "atoms_with_no_defect": "In12 Ga36 Zn24 O96", "side_Å": 12.92, "film's_density_g/cm³": 5.48}, "charge": "0", "metals_about_the_vacant_site_in_the_perfect_film": "In2Ga", "atoms_within_4_Å_of_the_defect_or_described_below,_by_their_numbers_in_this_cell,_xyz_in_Å": "the vacant site: 0.00 0.00 0.00; In 4: 0.69 -1.28 -0.59; Ga 46: 1.05 0.64 1.39; In 1: -0.46 1.71 -1.02; O 122: -0.40 2.02 1.33; O 123: -1.16 -1.42 -1.64; O 108: 2.62 -0.04 0.42; O 95: 1.86 -0.60 -2.22; O 125: -2.55 1.46 -0.34; O 158: 1.15 -0.42 2.91; Ga 24: -2.42 -2.02 -0.44; Ga 38: 2.83 0.71 -1.38; O 112: 1.81 2.30 -1.38; O 148: -0.71 0.98 -3.00; Ga 16: -2.24 1.91 1.41; O 113: -2.92 -1.12 1.10; O 153: 1.43 -3.11 0.02; O 116: 2.10 2.27 1.83; Ga 44: -1.45 -0.73 -3.31; O 77: -1.61 -3.40 0.50", "O": "atom 122", "is": "the most changed O within 4 Å", "neighbours_(and_how_many_O_each_metal_has)": "Ga at 1.85 Å (4 O), Ga at 1.99 Å (4 O), Zn at 1.99 Å (4 O), In at 2.37 Å (5 O)", "from_the_defect_Å": 2.45, "in_the_perfect_film": "Ga at 1.83 Å (4 O), Zn at 1.94 Å (4 O), Ga at 2.07 Å (5 O), In at 2.43 Å (6 O)", "moved_from_there_Å": 0.13, "initial-state_shift_in_r²SCAN_eV": 0.71, "of_which_the_change_from_the_perfect_film_eV": 0.53, "absorption_in_the_perfect_film": {"cross-section_in_Mb_at_every_0.5_eV_from_528_eV": {"r²SCAN, whole hole": "0.00 0.00 0.00 0.00 0.00 0.00 0.01 0.03 0.09 0.22 0.46 0.72 0.98 1.23 1.23 1.06 1.04 1.06 0.91 0.76 0.72 0.64 0.57 0.49 0.44 0.40 0.35 0.34 0.35 0.38 0.37 0.34 0.32 0.35 0.38 0.38 0.34 0.34 0.38 0.42 0.48", "r²SCAN, half a hole": "0.00 0.00 0.00 0.00 0.00 0.00 0.02 0.06 0.13 0.24 0.35 0.50 0.77 1.04 1.13 1.15 1.23 1.27 1.18 1.07 0.98 0.90 0.79 0.70 0.64 0.53 0.44 0.42 0.45 0.47 0.43 0.38 0.38 0.42 0.45 0.41 0.39 0.40 0.42 0.48 0.54", "LAK, whole hole": "0.00 0.00 0.00 0.00 0.00 0.00 0.01 0.03 0.11 0.26 0.50 0.74 0.99 1.23 1.19 1.03 1.00 1.00 0.86 0.72 0.67 0.61 0.54 0.46 0.41 0.38 0.34 0.32 0.34 0.37 0.36 0.33 0.32 0.34 0.37 0.36 0.34 0.34 0.37 0.42 0.47"}, "peaks_in_eV_(and_Mb)": {"r²SCAN, whole hole": "534.7 (1.27), 536.3 (1.06), 542.7 (0.38), 545.2 (0.39)", "r²SCAN, half a hole": "536.4 (1.28), 542.4 (0.47), 544.9 (0.45)", "LAK, whole hole": "534.7 (1.25), 542.7 (0.37), 545.2 (0.37)"}, "edge_eV": {"r²SCAN, whole hole": 532.56, "r²SCAN, half a hole": 532.53, "LAK, whole hole": 532.48}, "mean_energy_eV": {"r²SCAN, whole hole": 538.59, "r²SCAN, half a hole": 538.91, "LAK, whole hole": 538.54}}, "absorption_with_the_defect": {"cross-section_in_Mb_at_every_0.5_eV_from_528_eV": {"r²SCAN, whole hole": "0.00 0.00 0.00 0.00 0.00 0.00 0.01 0.11 0.33 0.46 0.54 0.68 0.78 0.89 0.96 0.95 1.02 1.12 1.05 0.87 0.77 0.69 0.59 0.46 0.39 0.39 0.36 0.36 0.37 0.35 0.33 0.33 0.32 0.34 0.39 0.42 0.39 0.36 0.37 0.40 0.45", "r²SCAN, half a hole": "0.00 0.00 0.00 0.00 0.00 0.01 0.07 0.26 0.43 0.47 0.51 0.53 0.63 0.82 0.95 1.02 1.17 1.29 1.23 1.12 1.04 0.95 0.78 0.61 0.58 0.52 0.47 0.47 0.46 0.42 0.39 0.36 0.37 0.41 0.47 0.47 0.42 0.40 0.42 0.47 0.52", "LAK, whole hole": "0.00 0.00 0.00 0.00 0.00 0.00 0.02 0.14 0.36 0.46 0.55 0.70 0.80 0.91 0.94 0.91 1.00 1.10 0.99 0.81 0.72 0.65 0.55 0.42 0.36 0.36 0.34 0.34 0.36 0.35 0.33 0.32 0.31 0.34 0.38 0.40 0.38 0.35 0.37 0.41 0.45"}, "peaks_in_eV_(and_Mb)": {"r²SCAN, whole hole": "536.6 (1.13), 545.5 (0.42)", "r²SCAN, half a hole": "536.5 (1.30), 545.2 (0.48)", "LAK, whole hole": "534.8 (0.94), 536.5 (1.10), 545.5 (0.40)"}, "edge_eV": {"r²SCAN, whole hole": 531.83, "r²SCAN, half a hole": 531.48, "LAK, whole hole": 531.75}, "mean_energy_eV": {"r²SCAN, whole hole": 538.55, "r²SCAN, half a hole": 538.74, "LAK, whole hole": 538.5}}, "change_from_the_perfect_film_eV": {"edge": {"r²SCAN, whole hole": -0.74, "r²SCAN, half a hole": -1.05, "LAK, whole hole": -0.74}, "mean energy": {"r²SCAN, whole hole": -0.04, "r²SCAN, half a hole": -0.17, "LAK, whole hole": -0.04}}, "run_times": ["r²SCAN ground state, with core levels and field gradients, in VASP, 2 runs (167 to 168 atoms): 656 to 820 s each on 16 vCPUs (AMD EPYC, Intel Xeon).", "r²SCAN single point with a core hole, and its absorption at that density, in VASP, 2 runs (167 to 168 atoms): 2,208 to 2,283 s each on 16 vCPUs (AMD EPYC, Intel Xeon).", "r²SCAN single point with half a core hole, and its absorption at that density, in VASP, 2 runs (167 to 168 atoms): 2,061 to 2,856 s each on 16 vCPUs (Intel Xeon).", "LAK single point with a core hole, and its absorption at that density, in VASP, 2 runs (167 to 168 atoms): 2,080 to 3,110 s each on 16 vCPUs (AMD EPYC, Intel Xeon).", "LAK ground state, with core levels and field gradients, in VASP, 2 runs (167 to 168 atoms): 602 to 822 s each on 16 vCPUs (Intel Xeon)."]}